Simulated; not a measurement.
{"formula": "Ca4Mn2Al2O11", "space_group": "Fmmm", "property": "orbital make-up of the electronic states", "method": {"name": "r²SCAN+U (U = 1.7 eV on Mn), with Löwdin's projections of the states", "program": "our DFT code", "known_error": "In our tests on eleven compounds of Cr to Ni, VASP's U, which acts on other orbitals than our DFT code's, gave the d states 1 to 9 points more of the valence edge, in one made the lowest empty state another band's, and moved the d states' centre up by up to 0.4 eV and the anion's p down by up to 0.6 in the five where those were compared, while another choice of orbitals often changes a share by 10 to 60% of itself."}, "notes": ["Our DFT code projects the states on free atoms' orbitals, made orthogonal by Löwdin's method, and our own script averages over energy, so counts and shares are approximate.", "A shell's centre is the mean energy of the middle 80% of its filled states, over all its element's atoms, and its marks are the means around their 10% and 90% points. Its count includes its share of the bonds, so a formally empty shell has one too.", "What a shell has below the lowest energy that is counted, as in the 2s bands of N, O and F, is left out, so its count can be short.", "Energies are from the valence-band top, and states are counted down to −12 eV. A shell may have gaps between its marks, so its centre is a mean and needn't be a level. Weight in a distant band can pull a mark far out, and the centre too.", "The U lowers the filled states of the shell that it acts on and raises the empty ones, so these figures depend on its size.", "The shares of the highest filled and the lowest empty state are means over any states that are degenerate with them. Those within 0.3 eV can differ, since a flatter band nearby can outweigh that state.", "The rest of the states lies in shells that aren't named, such as most elements' outer s, or in no orbital, as between the atoms. Most metals' empty p shells aren't projected on, so their neighbours' counts and shares take in part of that weight.", "The empty d shell of Ca is projected on for the shares, and not for the counts.", "The d shell of Ca is wide enough to take in part of the neighbours' states, so its weight in the filled states can be too high.", "The remaining notes are on the crystal's structure and ground state.", "In our tests on oxides, the gap in r²SCAN with a U missed measured ones by 0.5 eV on average, and was about as often too wide as too narrow.", "r²SCAN+U can choose the wrong magnetic order, or give one to a crystal that really has none."], "caution": "The crystal's structure or ground state is in some doubt; see the notes after the results.", "structure": {"cell": {"a": 7.452, "b": 7.592, "c": 29.238}, "sites": [["Ca", "16m", 0, 0.2216, 0.0711], ["Ca", "16m", 0, 0.2484, 0.1933], ["Mn", "16n", 0.2423, 0, 0.3754], ["Al", "8d", 0.25, 0, 0.25], ["Al", "8g", 0.3243, 0, 0], ["O", "8f", 0.25, 0.25, 0.25], ["O", "8h", 0, 0.3353, 0], ["O", "8i", 0, 0, 0.1316], ["O", "8i", 0, 0, 0.2411], ["O", "8i", 0, 0, 0.3927], ["O", "16j", 0.25, 0.25, 0.1215], ["O", "16n", 0.2013, 0, 0.3157], ["O", "16n", 0.2115, 0, 0.0524]], "relaxed_in": "r²SCAN+U (U = 1.7 eV on Mn)", "starting_structure": "a calculated one from the Materials Project"}, "values": {"filled_shells": {"Mn 3d": {"electrons_per_atom": 4.8, "centre_eV": -4.97, "lower_mark_eV": -6.5, "upper_mark_eV": -1.9}, "Al 3p": {"electrons_per_atom": 0.7, "centre_eV": -4.44, "lower_mark_eV": -5.8, "upper_mark_eV": -2.5}, "O 2p": {"electrons_per_atom": 5.2, "centre_eV": -3.27, "lower_mark_eV": -5.9, "upper_mark_eV": -1.3}}, "shares_within_0.3_eV_of_the_valence_band_top_percent": {"O 2p": 94, "Ca 3d": 5, "the rest": 1}, "shares_within_0.3_eV_of_the_conduction_band_bottom_percent": {"Mn 3d": 65, "O 2p": 26, "the rest": 9}, "shares_of_the_highest_filled_state_percent": {"O 2p": 95, "Ca 3d": 5, "the rest": 1}, "shares_of_the_lowest_empty_state_percent": {"Mn 3d": 69, "O 2p": 21, "the rest": 9}}, "ground_state": {"method": "r²SCAN+U", "program": "our DFT code", "energy_above_hull_meV_per_atom": 43, "magnetic_order": "antiferromagnetic"}, "notes_on_the_results": {"notes": ["The remaining notes are on the crystal's structure and ground state.", "The crystal's relaxation began in space group C2/m with 38 atoms in the primitive cell, and ended within 0.03 Å of the higher symmetry of space group Fmmm.", "The electrons with a U may settle in several states, and this is the lowest that a search found in this cell."]}, "run_times": {"this_property": ["Our DFT code, r²SCAN+U single point with density of states, 2 runs (76 atoms, 4×4×4 k-mesh, 8×8×8 k-mesh for the density of states, spin-polarised): 20 to 21 min each on 16 vCPUs (Intel Xeon).", "Of these, the runs added for the analysis of the shells (methods run: r²SCAN+U) used 5.4 vCPU-hours.", "Of these, the runs added for the analysis of the band edges (methods run: r²SCAN+U) used 5.6 vCPU-hours.", "A calculation may also rest on runs that weren't added for it."]}}